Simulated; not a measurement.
{"formula": "K2CaV2O7", "space_group": "P-1", "property": "electronic permittivity and Born charges", "method": {"name": "HSE06 perturbation theory, with the ions held, on the structure from r²SCAN", "program": "dft", "known_error": "In our tests of HSE06 on 19 crystals without moments, the electronic permittivity was typically 2% from the measured one, and at worst 35% too low."}, "notes": ["The indices and the reflectance, at normal incidence, hold well below the gap and above the vibrations, and the polarisability is by Clausius and Mossotti's relation. A single permittivity is a mean over directions, and the single index and the reflectance follow from the mean electronic permittivity. The principal indices are listed lowest first, and the birefringence is their spread.", "Tensors have x along a and y in the plane of a and b, and a Born tensor is that of the atom at its site's listed position, with a row for each direction of the field. An element's sites are numbered in the structure's order.", "The structure's stability wasn't tested in HSE06.", "The remaining notes are on the crystal's structure and ground state.", "In a chromate or an alkali metal's vanadate, the gap in r²SCAN can be too wide, as four were by 15 to 23% in our tests."], "values": {"electronic_permittivity": 2.9, "refractive_index": 1.7, "principal_refractive_indices": [1.694, 1.707, 1.711], "birefringence": 0.018, "reflectance_below_the_gap": 0.068, "electronic_polarisability_Å3_per_formula_unit": 17.8, "electronic_permittivity_tensor": [[2.91, 0.02, 0], [0.02, 2.88, 0.01], [0, 0.01, 2.92]], "born_charges_e": [{"site": "K1", "mean": 1.23, "tensor": [[1.31, -0.01, -0.02], [0, 1.16, -0.02], [-0.04, -0.11, 1.2]]}, {"site": "K2", "mean": 1.22, "tensor": [[1.12, 0.02, -0.04], [0.04, 1.2, -0.06], [0.03, 0.12, 1.33]]}, {"site": "Ca", "mean": 2.79, "tensor": [[3.09, -0.18, 0.05], [-0.18, 2.76, -0.26], [-0.22, -0.08, 2.52]]}, {"site": "V1", "mean": 3.68, "tensor": [[3.53, -0.03, 0], [0.3, 3.73, 0.4], [0.16, 0, 3.77]]}, {"site": "V2", "mean": 3.56, "tensor": [[3.44, 0.35, 0.06], [0.03, 3.53, 0.16], [0.09, 0.28, 3.72]]}, {"site": "O1", "mean": -1.68, "tensor": [[-1.9, -0.19, 1.1], [-0.13, -0.88, 0.08], [1.22, 0.14, -2.25]]}, {"site": "O2", "mean": -1.74, "tensor": [[-2.38, 0.84, -0.42], [0.91, -1.61, 0.21], [-0.39, 0.08, -1.23]]}, {"site": "O3", "mean": -2.06, "tensor": [[-0.92, -0.58, -0.85], [-0.58, -2.41, -1.84], [-0.88, -1.69, -2.84]]}, {"site": "O4", "mean": -1.82, "tensor": [[-0.99, -0.22, -0.01], [-0.3, -3.44, 0.54], [0.03, 0.33, -1.04]]}, {"site": "O5", "mean": -1.57, "tensor": [[-0.78, -0.02, -0.03], [-0.03, -1.08, 0.46], [-0.04, 0.62, -2.85]]}, {"site": "O6", "mean": -1.82, "tensor": [[-2.74, 0.89, -0.61], [0.76, -1.61, 0.03], [-0.47, 0.18, -1.1]]}, {"site": "O7", "mean": -1.79, "tensor": [[-2.79, -0.88, 0.76], [-0.84, -1.36, 0.3], [0.5, 0.12, -1.23]]}]}, "structure": {"cell": {"a": 5.799, "b": 7.148, "c": 10.433, "alpha": 99.64, "beta": 105.84, "gamma": 106.34}, "sites": [["K", "2i", 0.0775, 0.2225, 0.448], ["K", "2i", 0.3701, 0.109, 0.2112], ["Ca", "2i", 0.2792, 0.2718, 0.858], ["V", "2i", 0.1253, 0.7172, 0.8966], ["V", "2i", 0.2985, 0.7003, 0.3602], ["O", "2i", 0.0248, 0.7535, 0.0309], ["O", "2i", 0.0984, 0.8343, 0.3336], ["O", "2i", 0.1356, 0.442, 0.2535], ["O", "2i", 0.2211, 0.9373, 0.8557], ["O", "2i", 0.3724, 0.6859, 0.5232], ["O", "2i", 0.3732, 0.6266, 0.9287], ["O", "2i", 0.4379, 0.1969, 0.679]], "relaxed_in": "r²SCAN", "starting_structure": "a calculated one from the Materials Cloud three-dimensional crystals database, as copied in the data set Massive Atomic Diversity"}, "ground_state": {"method": "r²SCAN", "program": "dft", "energy_above_hull_meV_per_atom": 0, "magnetic_order": "none"}, "run_times": {"this_property": ["HSE06 single point (24 atoms, 8 k-points): 15 s on 16 vCPUs (Intel Xeon).", "HSE06 DFPT permittivity and Born charges with their ground state (24 atoms, 8 k-points, further k-points of its own for the field's response): 3.4 min on 16 vCPUs (Intel Xeon).", "Together these used 58 vCPU-minutes."]}}